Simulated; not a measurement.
{"formula": "TiV2O4", "space_group": "Fd-3m", "property": "electric field gradients and quadrupole couplings", "method": {"name": "r²SCAN+U (U = 1.4 eV on Ti and 1 eV on V)", "program": "dft", "known_error": "In our tests on 74 crystals, none a known magnet or with a U, 83 quadrupole couplings lay typically 10% from the measured ones, but small ones can be far off, and in four salts with nearly degenerate d orbitals Fe's Mössbauer splittings were mostly 1.6 to 3 times too large."}, "notes": ["The gradients are for atoms at rest. Vzz is the tensor's principal value of largest size. A coupling is the size of eQVzz/h, for the isotope's tabulated quadrupole moment Q (Stone, IAEA, INDC(NDS)-0833, 2021).", "The gradients are those of the magnetic state, whose order, uneven filling of the orbitals or slight distortion can give a site a gradient or an asymmetry that the structure's symmetry forbids. Where it makes a site's atoms differ, the largest is given. An NQR line leaves out the hyperfine field of that order, which would split it.", "The remaining notes are on the crystal's structure and ground state.", "In our tests on oxides, the gap in r²SCAN with a U missed measured ones by 0.5 eV on average, and was about as often too wide as too narrow.", "r²SCAN+U can choose the wrong magnetic order, or give one to a crystal that really has none."], "caution": "The crystal's structure or ground state is in some doubt; see the notes after the results.", "values": {"sites": {"Ti": {"Vzz_1e21_V_per_m2": 0.84, "asymmetry": 0.11, "isotope": "49Ti", "quadrupole_coupling_size_MHz": 5.03, "highest_NQR_line_MHz": 1.08}, "V": {"Vzz_1e21_V_per_m2": -0.083, "asymmetry": 0.64, "Vzz_axis": "at 77° to its shortest bond (to O)", "isotope": "51V", "quadrupole_coupling_size_MHz": 0.104, "highest_NQR_line_MHz": 0.021}, "O": {"Vzz_1e21_V_per_m2": 1.8, "asymmetry": 0.05, "isotope": "17O", "quadrupole_coupling_size_MHz": 1.12, "highest_NQR_line_MHz": 0.335}}}, "structure": {"origin_choice": 2, "cell": {"a": 8.521}, "sites": [["Ti", "8a", 0.125, 0.125, 0.125], ["V", "16d", 0.5, 0.5, 0.5], ["O", "32e", 0.2502, 0.2502, 0.2502]], "relaxed_in": "r²SCAN+U (U = 1.4 eV on Ti and 1 eV on V)", "starting_structure": "a calculated one from the Open Quantum Materials Database"}, "ground_state": {"method": "r²SCAN+U", "program": "dft", "energy_above_hull_meV_per_atom": 0, "magnetic_order": "antiferromagnetic"}, "notes_on_the_results": {"notes": ["By Löwdin's projections, V's d orbitals hold 3.59 electrons, and dxy + dx²−y² − (dxz + dyz)/2 − dz² is −0.03, with z along the axis of Vzz. These counts move charge from anions to cations, so they compare only between sites with like neighbours, and to about 0.03 electron. A positive imbalance makes Vzz more positive, but uneven p orbitals, which aren't counted, often outweigh it.", "The remaining notes are on the crystal's structure and ground state.", "In its magnetic order, a distortion strains the crystal by up to 0.4% and shifts atoms by up to 0.03 Å, which is averaged out in the structure that is given."]}, "run_times": {"this_property": ["r²SCAN+U single point with electric field gradients (28 atoms, 108 k-points, spin-polarised): 36 s on 16 vCPUs (AMD EPYC).", "r²SCAN+U single point (28 atoms, 108 k-points, spin-polarised): 39 s on 16 vCPUs (AMD EPYC).", "Together these used 20 vCPU-minutes."]}}